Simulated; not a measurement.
{"formula": "Ba2MgO3", "space_group": "C2/c", "property": "relaxed structure and formation energy", "method": {"name": "r²SCAN", "program": "dft", "known_error": "On oxides and halides in our tests, it missed measured formation enthalpies by 0.07 eV per atom and volumes by 1% on average. Its competing phases and elements may have used any of our builds. Put on one zero, their energies agreed within 0.13 meV per atom in nine of ten, but about one magnetic run in fifty ended in another state."}, "notes": ["A learned potential took the relaxation's first steps, and DFT finished it. No distortion of lower symmetry was looked for, except any that an order of spins or orbitals brings, so the crystal may be unstable against one.", "The hull is built from a list of measured and predicted phases of these elements, in the same method. Most of those were relaxed by a learned potential and then loosely by DFT, which in a few left the potential's cell as it was.", "A label such as Ba1 counts that element's sites, in the structure's order.", "The formation energy is relative to bcc Ba, hcp Mg and O₂ molecules.", "Our list of phases has no other structure of this formula, so none was compared.", "The relaxed crystal is itself among the listed phases, one from the Materials Project.", "The gap in r²SCAN is typically 20 to 30% too narrow, by our tests."], "structure": {"cell": {"a": 5.905, "b": 11.415, "c": 12.616, "beta": 93}, "sites": [["Ba", "8f", 0.2358, 0.2054, 0.3496], ["Ba", "8f", 0.2417, 0.1064, 0.9247], ["Mg", "8f", 0.2342, 0.4992, 0.8342], ["O", "4e", 0, 0.002, 0.25], ["O", "4e", 0, 0.413, 0.25], ["O", "8f", 0.1758, 0.3319, 0.8677], ["O", "8f", 0.2214, 0.0973, 0.5368]], "relaxed_in": "r²SCAN", "before_relaxation": {"source": "a calculated one from the Materials Project", "space_group": "C2/c", "cell": {"a": 6.001, "b": 11.576, "c": 12.741, "beta": 92.86}, "sites": [["Ba", "8f", 0.2378, 0.2071, 0.3502], ["Ba", "8f", 0.2398, 0.1082, 0.9249], ["Mg", "8f", 0.2343, 0.4962, 0.834], ["O", "4e", 0, 0.002, 0.25], ["O", "4e", 0, 0.4126, 0.25], ["O", "8f", 0.1764, 0.3287, 0.8674], ["O", "8f", 0.2188, 0.0988, 0.5375]]}}, "values": {"formation_energy_eV_per_atom": -2.8, "energy_above_hull_meV_per_atom": 31, "cohesive_energy_eV_per_atom": 5.18, "band_gap_eV": 4.11, "gap_is_direct": true, "least_direct_gap_eV": 4.11, "density_g_per_cm3": 5.43, "volume_Å3_per_atom": 17.69, "magnetic_order": "none", "dimensions_of_bonding": 3, "is_polar": false, "nearest_neighbours_Å": {"Mg–O": 1.94, "Ba–O": 2.63}, "neighbours": {"Ba1": "7 O (6 at 2.63 to 2.99 and 1 at 3.35 Å) and 2 Mg at 3.30 and 3.38 Å [2 more O at 3.92 to 3.96 Å]", "Ba2": "7 O at 2.70 to 3.18 Å", "Mg": "4 O at 1.94 to 1.99 Å [MgO₄ tetrahedron, angles 102 to 119°]", "O1": "2 Mg at 1.94 Å (179° apart) and 4 Ba (2 at 2.85 and 2 at 2.95 Å)", "O2": "2 Mg at 1.97 Å (119° apart) and 4 Ba (2 at 2.75 and 2 at 2.99 Å)", "O3 and O4": "1 Mg at 1.98 to 1.99 Å and 5 Ba (4 at 2.63 to 2.85 and 1 at 3.18 to 3.35 Å)"}, "shortest_distances_of_other_pairs_Å": {"Ba–Mg": 3.27, "Mg–Mg": 3.4, "Ba–Ba": 3.65}, "lowest_mixture_of_other_formulas": [{"formula": "BaO", "space_group": "Fm-3m", "share_of_atoms": 0.667, "formation_energy_eV_per_atom": -2.759, "structure_is_from": "the Materials Project"}, {"formula": "MgO", "space_group": "Fm-3m", "share_of_atoms": 0.333, "formation_energy_eV_per_atom": -2.973, "structure_is_from": "the Materials Project"}], "energy_above_that_mixture_meV_per_atom": 31}, "notes_on_the_results": {"notes": ["Through its 7 O, Ba1 shares faces with 2 Ba, edges with 7 Ba and 3 Mg, and corners with 5 Ba and 3 Mg. Through its 7 O, Ba2 shares a face with 1 Ba, edges with 8 Ba and 4 Mg, and corners with 7 Ba and 1 Mg. Through its 4 O, Mg shares edges with 7 Ba, and corners with 4 Ba and 2 Mg (Mg–O–Mg 119 to 179°).", "No moments survive from a start with parallel spins.", "The band gap is direct, at a point near k = (0, 0.86, 0). Here k is in the reciprocal axes of the conventional cell."]}, "run_times": {"relaxation_and_ground_state": ["The learned potential PET-MAD, first guess at the structure, which DFT may not use (24 atoms): 13 s on 4 vCPUs (AMD EPYC).", "r²SCAN single point (24 atoms, 24 k-points, spin-polarised): 25 s on 4 vCPUs (AMD EPYC).", "r²SCAN single point (24 atoms, 120 k-points): 12 s on 16 vCPUs (AMD EPYC).", "r²SCAN relaxation (24 atoms, 24 k-points, 5 steps): 9 s on 16 vCPUs (AMD EPYC).", "r²SCAN single point with band energies, 2 runs (24 atoms, 24 k-points): 10 s (bands at 17 k-points) and 14 s (bands at 80 k-points) on 16 vCPUs (AMD EPYC).", "r²SCAN single point with band energies (24 atoms, 24 k-points, bands at 10 k-points): 18 s on 4 vCPUs (AMD EPYC).", "Together these used 16 vCPU-minutes."]}}